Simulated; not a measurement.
{"formula": "LaRuSi3", "space_group": "I4mm", "property": "surface energy and work function", "of": {"face": "(1 0 1)", "terminations": ["La, with Si at 0.93 Å beneath it as cut", "Si, with Si at 0.62 Å and Ru at 1.55 Å beneath it as cut"]}, "method": {"name": "r²SCAN on a slab", "program": "dft", "known_error": "In our r²SCAN tests, work functions were 0.2 eV too low on average and up to 0.7 (37 faces of 16 crystals), and five elements' mean surface energies within 21% of measurement; compounds' are untested."}, "notes": ["The surface stress is rough: in our test on one face of a metal, it went from 0.8 to 1.9 N/m with the mesh and the thickness.", "The cut breaks 26.0 La–Si (3.12 to 3.37 Å), 8.7 La–Ru (3.40 Å), 4.3 Ru–Si (2.37 Å) and 4.3 Si–Si (2.65 Å) bonds per nm², for the two new faces together.", "The slab's two sides differ, so its energy and stress are their means, and any pair of numbers is in the order of the terminations.", "The slab is bare and stoichiometric. A learned potential (PET-OMat) chose its cut and starting positions, from which r²SCAN relaxed it, with its middle held. A reconstruction may have been missed, and no other thickness was tried."], "structure": {"cell": {"a": 4.262, "c": 9.977}, "sites": [["La", "2a", 0, 0, 0], ["Ru", "2a", 0, 0, 0.3431], ["Si", "2a", 0, 0, 0.5803], ["Si", "4b", 0, 0.5, 0.2382]], "relaxed_in": "r²SCAN", "starting_structure": "a calculated one from the Materials Project", "slab": {"atoms": 20, "thickness_A": 15.7, "surface_cell": {"a": 4.26, "b": 5.83, "gamma": 111.4}}}, "values": {"mean_surface_energy_J_per_m2": 1.53, "work_function_eV": [2.25, 4.99], "mean_tensile_surface_stress_averaged_over_directions_N_per_m": 1.7, "outer_atoms_move_out_from_slab_middle_A": [{"La": -0.21}, {"Si": -0.14}]}, "ground_state": {"method": "r²SCAN", "program": "dft", "energy_above_hull_meV_per_atom": 4, "magnetic_order": "none"}, "notes_on_the_results": {"notes": ["Another cut of this face gives 1.51 J/m², as the mean of its two sides."]}, "run_times": {"this_property": ["The learned potential PET-OMat, first guess at the structure, which DFT may not use (5 atoms): 8 s on 4 vCPUs (AMD EPYC).", "The learned potential PET-OMat, screening and relaxations of candidate slabs, 3 runs (at most 112 atoms): from 34 s (1 face) to 3.1 min (12 faces) on 16 vCPUs (AMD EPYC), summing to 4.5 min.", "r²SCAN relaxation in a fixed cell, 4 runs (cell with vacuum, 5 steps): from 12 s (15 atoms, 81 k-points) to 77 s (40 atoms, 35 k-points) on 16 vCPUs (AMD EPYC), summing to 2.8 min.", "r²SCAN single point, 5 runs: from 22 s (5 atoms, 2,418 k-points) to 1.7 min (40 atoms, 70 k-points, cell with vacuum) on 16 vCPUs (AMD EPYC), summing to 4.0 min.", "r²SCAN single point, 3 runs: from 17 s (5 atoms, 13×13×13 k-mesh) to 52 s (5 atoms, 2,873 k-points) on 4 vCPUs (AMD EPYC), summing to 1.8 min.", "Together these used 3.2 vCPU-hours.", "These runs were for 4 cuts of its faces together."]}}